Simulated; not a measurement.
{"formula": "BaSrSbI", "space_group": "R3m", "property": "refractive index and optical absorption", "method": {"name": "r²SCAN+rVV10 by independent particles, moved to HSE06's gap, without excitons, local fields, phonons or spin–orbit coupling", "program": "dft", "known_error": "In our tests on 54 crystals with direct gaps over 1.2 eV, it missed the refractive index measured below the gap by 3% on average, while Abbe numbers were about a quarter too high, and absorption near the edge was often only half the measured."}, "notes": ["If p, d or f levels of Sb and I form a band edge, spin–orbit coupling mixes them, which can brighten a weak or forbidden transition, though not one that parity forbids, and can shrink the spread between polarisations.", "The onsets share the error of HSE06's gap. In our tests on 150 semiconductors to which it gave 1 to 4 eV, HSE06 missed the measured gap by 0.3 eV on average, and was up to about 1 eV too narrow in ionic ones.", "Coordinates of k are in the reciprocal axes of the conventional cell.", "The remaining notes are on the crystal's structure and ground state.", "The gap in r²SCAN+rVV10 is typically 20 to 30% too narrow, by our tests.", "With spin–orbit coupling a gap in r²SCAN+rVV10 is usually too narrow, so it needn't be nearer the real one than the gap without."], "caution": "Some of these results are doubtful; see the notes after them.", "values": {"refractive_index_at_long_wavelengths": 2.46, "electronic_permittivity": 6.06, "refractive_index_at_589_nm": 2.98, "refractive_index_at_589_nm_by_polarisation": {"across c": 3.05, "along c": 2.86}, "birefringence_at_long_wavelengths": 0.021, "birefringence_at_589_nm": 0.195, "abbe_number": null, "onset_of_direct_absorption_at_1_per_μm_eV": 1.93, "onset_above_band_gap_eV": 0.15, "onset_of_direct_absorption_at_10_per_μm_eV": 2.3, "direct_absorption_at_589_nm_per_μm": 6.1, "efficiency_of_an_ideal_solar_cell_0.5_μm_thick_by_direct_absorption_percent": 21.7}, "structure": {"cell": {"a": 4.845, "c": 25.115}, "sites": [["Ba", "3a", 0, 0, 0], ["Sr", "3a", 0, 0, 0.1921], ["Sb", "3a", 0, 0, 0.5915], ["I", "3a", 0, 0, 0.7692]], "relaxed_in": "r²SCAN+rVV10", "starting_structure": "a calculated one from the Alexandria database"}, "ground_state": {"method": "r²SCAN+rVV10", "program": "dft", "energy_above_hull_meV_per_atom": 47, "magnetic_order": "none"}, "notes_on_the_results": {"notes": ["Every transition is moved up by 0.37 eV, which makes the least direct gap 1.93 eV, as in HSE06. The band gap in HSE06 is 1.79 eV, and without phonons nothing is absorbed between the two.", "The transition across r²SCAN+rVV10's least direct gap, at the zone-boundary point k = (0, 0.5, 1), is weak: its Kane energy 2|p|²/m is 0.77 eV, as a mean over polarisations (1.2 across c and 0.00 along c). The first transition at that point whose mean Kane energy is 1 eV or more lies 2.85 eV higher.", "Some polarisation reaches 1 per μm at 1.93 eV, and at 2.29 eV all of them do, a spread of 0.35 eV. By axis, it is first reached at 1.93 eV across c and 2.29 eV along c.", "Up to 9 eV, the mean ε₂, smoothed by 0.1 eV, has peaks of 7.3 at 3.7 eV, 6.3 at 4.2 eV and 6.2 at 6.4 eV.", "Light of 589 nm lies above the direct gap, so the index there is the real part of a complex one, which we haven't tested and which can change fast with the wavelength. The mean index rises by 0.1008 from 656 to 486 nm, for an Abbe number of 19.7, which doesn't count, since the crystal absorbs at or near those wavelengths.", "Sunlight (AM1.5G) offers 20.0 mA/cm² above the band gap of 1.79 eV, of which a film 500 nm thick on a mirror, with no reflection at its front, absorbs 16.0 by direct transitions. With only the radiative loss of a perfect absorber with that gap, a film's efficiency would be 21.7%.", "Spin–orbit coupling, which is left out, narrows the least direct gap by 0.05 eV, and may move the onsets by as much."]}, "run_times": {"this_property": ["HSE06 single point with band energies (4 atoms, 108 k-points, bands at 2 k-points): 12 s on 16 vCPUs (AMD EPYC).", "r²SCAN+rVV10 single point with independent-particle optics (4 atoms, 108 k-points, 65 bands, k·p interpolation between the k-points): 35 s on 4 vCPUs (Intel Xeon).", "r²SCAN+rVV10 single point with independent-particle optics (4 atoms, 108 k-points, 1 k-point for the optics, 20 empty bands): 24 s on 4 vCPUs (Intel Xeon).", "Together these used 7.1 vCPU-minutes."]}}